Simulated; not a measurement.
{"formula": "SrCu2O2", "space_group": "I4_1/amd", "property": "the gap and the moments in a hybrid functional", "method": {"name": "a hybrid functional, starting from the crystal as relaxed in r²SCAN", "program": "dft", "settings": {"hybrid": "r2SCANh"}, "run_in": "r²SCANh", "as_run": ["The DFT code calculated the crystal as relaxed in r²SCAN, with no atom moved, in r²SCANh, which has 10% exact exchange at every range, with the rest of exchange and correlation from r²SCAN."], "in_general": "Bands and any moments are made self-consistent in the hybrid from the ground state's magnetic order, with atoms held and without spin–orbit coupling. The less a crystal screens, the more exact exchange it needs. In our tests against 125 nonmagnetic solids' measured gaps, HSE06 was mostly nearer where PBE0 gave under 5 eV, which averaged 0.5 too wide. PBE0 was nearer above. Beyond 6.5 eV both fell short. The DFT code gives the levels and the moments, and our own scripts find the band edges among them."}, "notes": ["The DFT code calculated the crystal as relaxed in r²SCAN, with no atom moved, in r²SCANh, which has 10% exact exchange at every range, with the rest of exchange and correlation from r²SCAN."], "structure": {"origin_choice": 2, "cell": {"a": 5.459, "c": 9.795}, "sites": [["Sr", "4a", 0, 0.75, 0.125], ["Cu", "8d", 0, 0, 0.5], ["O", "8e", 0, 0.25, 0.1251]], "relaxed_in": "r²SCAN", "starting_structure": "a calculated one from the Materials Project"}, "values": {"band_gap_by_r²SCANh_in_eV": 2.92}, "notes_on_the_results": {"notes": ["Band gap (r²SCANh): 2.92 eV, direct, at Γ. r²SCAN's own gap is 2.12 eV, and direct."]}, "run_times": {"this_calculation": ["r²SCANh single point with band energies (10 atoms, 75 k-points, bands at 4 k-points): 15 s on 16 vCPUs (AMD EPYC)."]}}